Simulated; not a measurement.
{"formula": "CdBeS2", "space_group": "I-42d", "property": "point defect", "of": {"defect": "Al on Be's site"}, "method": {"name": "r²SCAN supercell at one k-point, searched from several starting structures in PBEsol, corrected for its size, and set against HSE06's band edges", "program": "VASP 6.6.1, with our DFT code for the band edges and the permittivity, and pydefect 0.10.1 for the correction"}, "notes": ["Charges from +1 to −1 were calculated, in a supercell of 48 atoms whose images lie 10.0 Å apart. There, at one mean-value k-point, away from Γ, VASP relaxed eight defect structures with PBEsol, and then, with r²SCAN, the best at each charge that the defect held. A relaxation stops, often at its first step in the second functional, once it is predicted to gain under 4 meV more in the first or 8 meV in the second, and that gain is counted. One that runs out of steps may have up to 50 meV left. The size correction (after Kumagai and Oba) uses a static permittivity of 8.9 to 9.0 by axis.", "The remaining notes are on the crystal's structure and ground state.", "The gap in r²SCAN is typically 20 to 30% too narrow, by our tests."], "caution": "Some of these results are doubtful; see the notes after them.", "values": {"host_band_gap_eV": 3.52, "stable_charges": [1, 0], "transition_levels": [{"charges": "+1/0", "above_valence_band_eV": 3.47, "below_conduction_band_eV": 0.05, "kind": "shallow donor"}], "formation_energy_with_fermi_level_at_valence_band_top_eV": {"+1": -2.07, "0": 1.41, "-1": 4.98}, "formation_energy_with_fermi_level_in_mid_gap_eV": -0.31, "growth_for_these_energies": {"favours_the_defect": "most", "chemical_potentials_from_elements_at_0_K_eV": {"Al": -0.82, "Be": -0.82}, "in_equilibrium_with": ["the phases into which the crystal would decompose, in its place", "elemental Cd", "solid BeS from the Materials Project", "solid CdS from the Materials Project", "solid CdAl₂S₄ from the Materials Project"]}}, "structure": {"cell": {"a": 5.47, "c": 10.183}, "sites": [["Cd", "4a", 0, 0, 0], ["Be", "4b", 0, 0, 0.5], ["S", "8d", 0.3137, 0.25, 0.125]], "relaxed_in": "r²SCAN", "starting_structure": "a calculated one from the Alexandria database"}, "ground_state": {"method": "r²SCAN", "program": "our DFT code", "energy_above_hull_meV_per_atom": 36, "magnetic_order": "none"}, "notes_on_the_results": {"notes": ["Aligned by the mean electrostatic potential, HSE06's valence-band top lies 0.42 eV below r²SCAN's, and its conduction-band bottom 0.13 eV above r²SCAN's, whose gap is 2.98 eV with the supercell's settings. Unless it is said below, a deep level stays put while those edges move, so its depth changes by that edge's shift.", "The level (+1/0) is shallow: no deeper state of its electron was found by a search that began in PBEsol, and a hydrogen-like model with a calculated band mass of 0.29 free-electron masses binds it by roughly 0.05 eV. No negative state was found to be stable in the gap (though −1 misses by only 0.05 eV).", "At a charge of +1, it has 4 S at 2.23 Å, where Be had 4 S at 2.13 Å.", "At a charge of −1 it or the atoms near it can rearrange, but the best such structure that was found misses being stable by 0.05 eV where it comes nearest: it has 4 S at 2.29 to 2.54 Å, where Be had 4 S at 2.13 Å, and lies 0.6 Å off the site.", "These energies put the crystal 36 meV per atom above its competing phases of other formulas, so it is taken as level with them, which narrows the chemical potentials' range or fixes them.", "With the Fermi level less than 2.07 eV above the valence-band top its energy is below zero, so it would form until it had pushed the Fermi level back.", "Only the nearest neighbours are listed, so longer bonds may be left out. HSE06 often makes so wide a gap too narrow, by a few tenths of an eV or, in the widest, by over 2 eV, so levels may lie further from one edge or both than is given, and one just inside the true gap may be missed. The edges' error also passes into the formation energies of charged states, and of those with a shallow or localised carrier."], "on_the_method": {"known_error": "Twenty donors' levels were 0.15 eV from measured ones on average, but the seven deeper than 0.1 eV were 0.4 off and the worst 1.4; formation energies were 0.5 eV off for Schottky and Frenkel pairs, nearly all in halides, and a like calculation of neutral oxygen vacancies was 0.8 eV off."}}, "run_times": {"this_property": ["Our DFT code, r²SCAN single point (8 atoms, 75 k-points): 7 s on 4 vCPUs (Intel Xeon).", "Our DFT code, HSE06 single point (8 atoms, 75 k-points): 28 s on 16 vCPUs (Intel Xeon).", "Our DFT code, r²SCAN single point with band energies (8 atoms, 147 k-points, bands at 4 k-points): 8 s on 4 vCPUs (Intel Xeon).", "Our DFT code, r²SCAN DFPT Γ-point phonons, permittivity and Born charges with their ground state (8 atoms, 5×5×5 k-mesh, further k-points of its own for the field's response): 19 s on 16 vCPUs (AMD EPYC).", "pydefect, finite-size charge corrections, 11 runs: 2 to 4 s each on 4 vCPUs (Intel Xeon), summing to 32 s.", "Its runs, timed or not, include those on the perfect crystal, and any on an element, but not those behind its hull of competing phases."]}}